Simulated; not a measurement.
{"formula": "TaV2Fe3", "space_group": "P4/mmm", "property": "optical response and colour of a metal", "method": {"name": "r²SCAN", "program": "dft", "known_error": "In our tests on 21 metals, its reflectance near 633 nm missed the measured one by 4 percentage points in the median, but by 19 to 28 in copper, TiN and AuAl₂, and in an earlier test by 38 in VN."}, "notes": ["The spectrum is that of independent particles, without local fields or spin–orbit coupling. The free electrons' damping isn't calculated, but taken as 0.1 eV. The transitions between bands are smeared by 0.1 eV, and their lifetimes, which would smooth peaks and dips, are left out.", "A reflectance is a flat surface's at normal incidence, and the colour is that of its mirror reflection in daylight. They and ε are means over polarisations. The film is free-standing and has that mean ε, and the sunlight is AM1.5G. The sphere is far smaller than the wavelength, and a value for a range is a mean over photon energy. The dip is the lowest clear local minimum from 390 to 750 nm, and its place is only rough.", "These are the figures of the magnetic order that is given, and can change much with that order. The plasma energy and colour can be far off if the moments are false.", "The lowest plasmon is taken as the first energy at which ε₁ rises through zero with an ε₂ under 2, or under 5 if that zero is sharp. The strongest peak of energy loss can lie far higher. Over 8 eV ε₁ often grazes zero, so the plasmon can be many eV wide, and another zero could have counted. Its energy hasn't been tested against measurement.", "The remaining notes are on the crystal's structure and ground state.", "r²SCAN puts the magnetic metals Cr, Fe and Co too low in energy beside many of their compounds, so one that has been made can seem unstable, most of all where that element is among its competing phases.", "r²SCAN can give a metal moments that are too large, or that the real one lacks, and can choose the wrong order."], "values": {"unscreened_plasma_energy_of_free_electrons_eV": 4.37, "least_unscreened_plasma_energy_over_polarisations_eV": 3.09, "polarisation_of_plasmon_and_onset": "across c", "lowest_plasmon_eV": 16.65, "interband_onset_eV": null, "reflectance_percent": {"450 nm": 51, "550 nm": 49, "633 nm": 53, "650 nm": 54}, "permittivity_at_633_nm": {"ε1": 0.05, "ε2": 19}, "dip_in_reflectance": {"wavelength_nm": 550, "reflectance_percent": 48}, "interband_ε2": {"0.5 eV": 131, "0.75 eV": 64, "1 eV": 38, "1.25 eV": 29, "1.5 eV": 26, "2 eV": 19, "3 eV": 22, "5 eV": 9.9}, "colour_CIELAB": {"L*": 76, "a*": 3, "b*": -1, "C*": 3}, "sunlight_absorbed_by_an_opaque_piece_percent": 40, "daylight_through_a_10_nm_film_percent": 24, "width_of_hyperbolic_range_eV": 0.0, "absorption_of_a_small_sphere_in_water_um2_per_um3": {"400 to 700 nm": 11, "700 to 1350 nm": 5.0}, "mean_interband_ε2_from_800_to_2500_nm": 50}, "structure": {"cell": {"a": 2.959, "c": 9.042}, "sites": [["Ta", "1a", 0, 0, 0], ["V", "2g", 0, 0, 0.3384], ["Fe", "1d", 0.5, 0.5, 0.5], ["Fe", "2h", 0.5, 0.5, 0.1858]], "relaxed_in": "r²SCAN", "starting_structure": "a calculated one from the Alexandria database"}, "ground_state": {"method": "r²SCAN", "program": "dft", "energy_above_hull_meV_per_atom": 94, "magnetic_order": "ferrimagnetic"}, "notes_on_the_results": {"notes": ["The free electrons' plasma energy is 4.37 eV (4.9 across c and 3.1 along c). The plasmon is given for light polarised across c, where the crystal conducts best. That polarisation's ε₁ first rises through zero at 1.93 eV, but with an ε₂ of 20 that is too damped to count as a plasmon. The lowest zero that is sharp, or has little loss, is the plasmon at 16.65 eV.", "Up to 8 eV, the mean ε₂ of the transitions between bands has local peaks of 139 at 0.4 eV and 23 at 3.6 eV. For light polarised across c, the ε₂ of the transitions between bands is already over 1 at 0.3 eV, the lowest energy that is looked at, so no onset is given. A clear window, in which it stays under 1 just above the plasmon, is looked for only where the plasmon lies under 5 eV.", "At 633 nm, by axis, ε is 0.37 + 20i across c and −0.59 + 18i along c.", "The absorption of a small sphere of it in water has no strong, clear peak between 0.5 and 5 eV, but rises to 51 μm² per μm³ by 5 eV. The sphere's plasmon needs ε₁ near −3.5 and a small ε₂.", "From 0.3 eV, the lowest energy that is looked at, to 0.51 eV, ε₁ is negative for one polarisation and positive for another, and that is the widest of several such stretches. But to count as hyperbolic it has to be larger in size than ε₂ in both, and no such range is 0.05 eV wide. Within that stretch it comes nearest at 0.32 eV, where ε is −122 + 155i across c and 86 + 133i along c."]}, "run_times": {"this_property": ["r²SCAN single point with independent-particle optics (6 atoms, 1,152 k-points, 104 bands, k·p interpolation between the k-points, spin-polarised): 3.0 min on 4 vCPUs (AMD EPYC)."]}}